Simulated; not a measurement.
{"formula": "Ca2CuGe3", "space_group": "Fmmm", "property": "plasma frequency and Fermi velocity", "method": {"name": "r²SCAN", "program": "The DFT code and BoltzTraP2 26.3.1", "known_error": "In our tests on 28 metals, its plasma frequencies missed the measured ones by 13% in the median and were mostly too high, most of all in the magnets Fe and FeSn, at 1.7 and 2.6 times the measured."}, "notes": ["BoltzTraP2 interpolated the bands from 152 irreducible k-points. The sums over the Fermi surface are at 300 K, without spin–orbit coupling. The plasma frequency is Drude's, unscreened. All electrons are taken to have one mean free path λ, which isn't calculated. Correlations that make electrons heavier are left out."], "values": {"plasma_frequency_eV": 2.0, "rms_fermi_velocity_1e5_m_per_s": 4.83, "resistivity_times_mean_free_path_1e-16_ohm_m2": 62.2, "lowest_plasma_frequency_eV": 1.56, "highest_plasma_frequency_eV": 2.21, "resistivity_times_mean_free_path_along_best_axis_1e-16_ohm_m2": 50.6, "resistivity_times_mean_free_path_along_worst_axis_1e-16_ohm_m2": 106}, "structure": {"cell": {"a": 8.259, "b": 8.705, "c": 14.318}, "sites": [["Ca", "8f", 0.25, 0.25, 0.25], ["Ca", "8h", 0, 0.2443, 0], ["Cu", "8i", 0, 0, 0.3332], ["Ge", "8i", 0, 0, 0.1706], ["Ge", "16n", 0.2428, 0, 0.415]], "relaxed_in": "r²SCAN", "starting_structure": "a calculated one from the Open Quantum Materials Database"}, "ground_state": {"method": "r²SCAN", "program": "dft", "energy_above_hull_meV_per_atom": 0, "magnetic_order": "none"}, "notes_on_the_results": {"notes": ["The plasma frequency is 2.21 eV along a, 2.15 along c and 1.56 along b, with a root mean square of 2.00. On their own k-mesh, these sums have 0.14 states per eV and atom at the Fermi level.", "The resistivity times λ is 50.6 × 10⁻¹⁶ Ω m² along c, 52.7 along a and 106 along b, with a harmonic mean of 62.2."]}, "run_times": {"this_property": ["r²SCAN single point with band energies, 3 runs (12 atoms, 192 k-points): from 14 s (bands at 62 k-points) to 38 s (bands at 320 k-points) on 16 vCPUs (AMD EPYC), summing to 73 s.", "BoltzTraP2, band interpolation and Boltzmann transport, 2 runs (12 atoms, 5 bands): 3 s (62 irreducible k-points) and 4 s (152 irreducible k-points) on 4 vCPUs (AMD EPYC).", "Together these used 20 vCPU-minutes."]}}